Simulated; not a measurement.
{"material": "VNi₂Ga on diamond(110)", "family": "contacts to diamond", "design": {"semiconductor": "diamond", "face": "(110)", "contact": "VNi2Ga", "termination": null}, "name": "VNi₂Ga on diamond(110)", "semiconductor": "diamond", "semiconductor_face": "(110)", "contact": "VNi2Ga", "contact_structure": "relaxed from COD 1522462", "contact_space_group": "Fm-3m", "spin": "none, so any magnetic order is left out", "terminating_element": null, "segregated_element": null, "method": "Periodic cells of alternating semiconductor and contact, each with two interfaces and its own orientation of the contact, which takes the strain. The learned potential PET-MAD chose each cell's endings and arrangement. Our DFT code then relaxed all but the semiconductor's middle in r²SCAN (PAW, 480 eV). A barrier joins r²SCAN's Fermi level to the bulk's HSE06 band edges through the electrostatic potential in that middle, with spin–orbit coupling in the valence edge. It and the interface energy are means of the cell's two interfaces. The interface energy is against the bulk semiconductor and the strained contact, whose strain energy is the learned potential's, at the chemical potentials given, which are in the middle of any range that is left free, and against the pure element for any added atoms. That with no reservoir has each cell at the potentials that favour it least, of those that the two crystals allow. A relaxation has settled once its forces are under 0.12 eV/Å and the next step promises under 0.03 eV, or once they are under 0.35 eV/Å and two steps have gained under 0.03 eV.", "check_against_measurements": {"summary": "This method failed its comparison with measurements on such contacts. Against published hole barriers of 38 contacts on bare or terminated diamond, it was 0.62 eV off (root mean square), and 0.31 eV too high on average. The difference between two contacts or terminations was 0.66 eV off, which ties with the 0.67 eV of predicting none. Compounds and interface energies are unchecked. That comparison came before terminated faces were made to keep their order, and a rerun of most of those cases was no better. The calculated gap is 5.30 eV, against a measured 5.47 (as quoted by Baumann and Nemanich, Journal of Applied Physics 83, 2072, 1998). So these values are this method's, and aren't known to be a real contact's.", "properties": {}}, "notes": ["with one cell, the barrier is that of the arrangement found, and another search could give a different one", "every interface is clean and at 0 K; the search lets the outer 3 to 4 Å of each crystal mix, which for a reactive metal can take up most or all of the contact, as that may be only 11 Å thick", "the search is short and can miss the lowest arrangement, and the barriers have no image lowering or band bending", "the k-mesh is shifted to leave out the zone's centre, so states at a band's very edge aren't sampled; a negative barrier means that the Fermi level lies in the band, and its size is rough", "VASP supplied the band edges' small steps from the k-mesh to the true extrema, and the spin–orbit shift"], "electron_barrier_eV": 4.22, "hole_barrier_eV": 1.08, "hse06_band_gap_eV": 5.3, "interface_energy_J_per_m2": 3.41, "interface_energy_with_no_reservoir_J_per_m2": 3.72, "values_are": "means over the cells", "cells_without_a_result": 0, "barrier_standard_error_eV": 0.14, "barrier_standard_error_is": "from the 0.14 eV by which such a contact's cells usually scatter", "chemical_potentials_against_the_elements_eV": {"C": 0.0, "V": -0.41, "Ni": -0.2, "Ga": -0.41}, "cells": [{"contact_face": "(111)", "contact_strains_percent": [1.3, -7.0], "area_angstrom2": 53.8, "formula": "C157Ga12Ni30V16", "electron_barrier_eV": 4.22, "hole_barrier_eV": 1.08, "interface_energy_J_per_m2": 3.41, "k_mesh": [4, 4, 1], "largest_force_eV_per_angstrom": 0.214, "relaxation_settled": true, "thickest_mixed_layer_angstrom": 0.0, "contact_atoms": 58, "contact_atoms_over_3.6_angstrom_from_the_semiconductors": 34, "structure_from_the_learned_potential": {"lattice_angstrom": [[0.0, 7.121, 0.0], [-7.553, 0.0, 0.0], [0.635, -3.106, 29.419]], "species": ["Ga", "Ga", "Ga", "Ga", "Ni", "Ni", "Ni", "Ni", "V", "V", "V", "V", "Ni", "Ni", "Ni", "C", "C", "C", "C", "C", "C", "C", "C", "C", "C", "C", "C", "C", "C", "C", "C", "C", "C", "C", "C", "C", "C", "C", "C", "C", "C", "C", "C", "C", "C", "C", "C", "C", "C", "C", "C", "C", "C", "C", "C", "C", "C", "C", "C", "C", "C", "C", "C", "C", "C", "C", "C", "C", "C", "C", "C", "C", "C", "C", "C", "C", "C", "C", "C", "C", "C", "C", "C", "C", "C", "C", "C", "C", "C", "C", "C", "C", "C", "C", "C", "C", "C", "C", "C", "C", "C", "C", "C", "C", "C", "C", "C", "C", "C", "C", "C", "C", "C", "C", "C", "C", "C", "C", "C", "C", "C", "C", "C", "C", "C", "C", "C", "C", "C", "C", "C", "C", "C", "C", "C", "C", "C", "C", "C", "C", "C", "C", "C", "C", "C", "C", "C", "C", "C", "C", "C", "C", "C", "C", "C", "C", "C", "C", "C", "C", "C", "C", "C", "C", "C", "C", "C", "C", "C", "C", "C", "C", "Ni", "Ni", "Ni", "V", "V", "V", "V", "Ni", "Ni", "Ni", "Ni", "Ga", "Ga", "Ga", "Ga", "Ni", "Ni", "Ni", "Ni", "V", "V", "V", "V", "Ni", "Ni", "Ni", "Ni", "Ga", "Ga", "Ga", "Ga", "Ni", "Ni", "Ni", "Ni", "V", "V", "V", "V", "Ni", "Ni", "Ni", "Ni"], "cartesian_positions_angstrom": [[-2.498, 2.342, -12.02], [-0.518, 5.843, -12.0], [-4.503, 5.871, -12.029], [-6.317, 2.326, -12.012], [-4.479, 1.038, -11.245], [-0.563, 1.013, -11.251], [-2.521, 4.712, -11.194], [-6.272, 4.463, -11.088], [-6.294, 7.034, -10.093], [-2.519, 0.644, -9.936], [-3.808, 2.999, -9.812], [-1.216, 3.004, -9.814], [-0.754, 5.743, -9.646], [-4.286, 5.738, -9.653], [-6.29, 2.365, -9.615], [-6.294, 5.219, -9.413], [-6.292, 0.888, -8.216], [-0.04, 0.055, -8.205], [-4.994, 0.052, -8.218], [-1.23, 4.43, -8.179], [-3.799, 4.426, -8.182], [-6.293, 4.414, -8.173], [-2.512, 3.59, -8.168], [-1.288, 0.932, -8.159], [-3.747, 0.926, -8.155], [-5.038, 3.534, -8.144], [0.006, 3.535, -8.141], [-2.515, 0.072, -8.078], [-5.038, 6.248, -6.956], [-0.006, 6.233, -6.952], [-1.258, 5.352, -6.927], [-3.785, 5.359, -6.939], [-2.515, 6.214, -6.932], [-6.295, 5.351, -6.928], [-6.293, 1.776, -6.921], [-1.266, 1.811, -6.909], [-5.036, 2.662, -6.913], [-3.766, 1.812, -6.906], [-7.551, 2.664, -6.908], [-2.516, 2.686, -6.91], [-7.556, 0.004, -5.672], [-5.032, 7.125, -5.669], [-3.77, 0.895, -5.66], [-6.295, 4.455, -5.66], [-6.295, 0.884, -5.668], [-3.776, 4.458, -5.664], [-1.263, 0.894, -5.671], [-1.26, 4.45, -5.662], [-2.516, -0.003, -5.663], [-5.036, 3.567, -5.661], [-2.521, 3.568, -5.659], [0.003, 3.564, -5.647], [-0.003, 6.232, -4.413], [-2.52, 2.671, -4.403], [-1.259, 5.345, -4.402], [-5.035, 6.23, -4.408], [-3.774, 5.347, -4.407], [-5.039, 2.677, -4.405], [-2.518, 6.235, -4.407], [-7.548, 2.668, -4.401], [-3.781, 1.787, -4.4], [-1.257, 1.784, -4.406], [-6.298, 5.344, -4.407], [-6.293, 1.78, -4.406], [0.0, 0.0, -3.147], [-1.259, 4.451, -3.147], [0.0, 3.561, -3.147], [-1.259, 0.89, -3.147], [-5.036, 0.0, -3.147], [-6.294, 4.451, -3.147], [-5.036, 3.561, -3.147], [-6.294, 0.89, -3.147], [-2.518, 0.0, -3.147], [-3.777, 4.451, -3.147], [-2.518, 3.561, -3.147], [-3.777, 0.89, -3.147], [-6.294, 1.78, -1.888], [0.0, 6.231, -1.888], [-6.294, 5.341, -1.888], [0.0, 2.67, -1.888], [-3.777, 1.78, -1.888], [-5.036, 6.231, -1.888], [-3.777, 5.341, -1.888], [-5.036, 2.67, -1.888], [-1.259, 1.78, -1.888], [-2.518, 6.231, -1.888], [-1.259, 5.341, -1.888], [-2.518, 2.67, -1.888], [-5.036, 3.561, -0.629], [-6.294, 0.89, -0.629], [-5.036, 0.0, -0.629], [-6.294, 4.451, -0.629], [-2.518, 3.561, -0.629], [-3.777, 0.89, -0.629], [-2.518, 0.0, -0.629], [-3.777, 4.451, -0.629], [0.0, 3.561, -0.629], [-1.259, 0.89, -0.629], [0.0, 0.0, -0.629], [-1.259, 4.451, -0.629], [-3.777, 5.341, 0.629], [-5.036, 2.67, 0.629], [-3.777, 1.78, 0.629], [-5.036, 6.231, 0.629], [-1.259, 5.341, 0.629], [-2.518, 2.67, 0.629], [-1.259, 1.78, 0.629], [-2.518, 6.231, 0.629], [-6.294, 5.341, 0.629], [-7.553, 2.67, 0.629], [-6.294, 1.78, 0.629], [-7.553, 6.231, 0.629], [-2.518, 0.0, 1.888], [-3.777, 4.451, 1.888], [-2.518, 3.561, 1.888], [-3.777, 0.89, 1.888], [0.0, 0.0, 1.888], [-1.259, 4.451, 1.888], [0.0, 3.561, 1.888], [-1.259, 0.89, 1.888], [-5.036, 0.0, 1.888], [-6.294, 4.451, 1.888], [-5.036, 3.561, 1.888], [-6.294, 0.89, 1.888], [-1.259, 1.78, 3.147], [-2.518, 6.231, 3.147], [-1.259, 5.341, 3.147], [-2.518, 2.67, 3.147], [-6.294, 1.78, 3.147], [-7.553, 6.231, 3.147], [-6.294, 5.341, 3.147], [-7.553, 2.67, 3.147], [-3.777, 1.78, 3.147], [-5.036, 6.231, 3.147], [-3.777, 5.341, 3.147], [-5.036, 2.67, 3.147], [-6.296, 4.452, 4.406], [-3.771, 0.893, 4.402], [-1.257, 4.452, 4.408], [-3.775, 4.451, 4.405], [-5.033, 3.567, 4.411], [-1.26, 0.892, 4.414], [-5.029, 0.003, 4.408], [-2.517, -0.002, 4.405], [-6.292, 0.896, 4.416], [0.001, 0.01, 4.408], [-2.516, 3.564, 4.407], [-7.554, 3.566, 4.425], [-1.262, 5.36, 5.65], [-6.293, 5.359, 5.654], [-5.028, 6.208, 5.66], [-3.773, 5.337, 5.662], [-2.522, 6.212, 5.66], [-0.002, 6.235, 5.663], [-3.78, 1.796, 5.667], [-5.043, 2.661, 5.673], [-1.262, 1.782, 5.688], [-2.514, 2.662, 5.679], [-6.301, 1.789, 5.694], [-0.008, 2.661, 5.723], [-3.774, 0.822, 6.814], [-1.254, 4.474, 6.887], [-6.301, 4.471, 6.887], [-5.014, 7.103, 6.897], [-2.534, 7.104, 6.899], [-3.781, 4.42, 6.909], [-5.057, 3.582, 6.914], [-2.502, 3.587, 6.915], [-0.0, 0.025, 6.927], [-1.289, 0.866, 6.938], [-6.262, 0.864, 6.938], [-0.001, 3.635, 6.953], [-0.006, 5.692, 8.297], [-5.37, 2.164, 8.346], [-2.18, 2.166, 8.357], [-5.1, 4.921, 8.571], [-2.462, 4.927, 8.569], [-3.776, 0.159, 8.668], [-0.005, 1.004, 8.775], [-0.004, 3.332, 8.948], [-1.74, 6.91, 9.93], [-5.808, 6.93, 9.922], [-3.771, 3.266, 9.942], [0.025, 5.368, 10.602], [-5.856, 2.175, 10.632], [-1.731, 2.144, 10.676], [-3.788, 5.634, 10.725], [0.006, 0.708, 11.573], [-5.604, 4.356, 11.594], [-3.812, 0.911, 11.237], [-1.93, 4.417, 11.565], [-1.972, 6.76, 12.326], [-0.039, 3.152, 12.368], [-5.598, 6.711, 12.34], [-3.724, 3.058, 12.334], [-5.686, 1.911, 13.14], [-3.763, 5.381, 13.257], [-1.836, 1.865, 13.317], [-0.022, 5.512, 13.066], [0.054, 0.606, 14.076], [-5.721, 4.209, 14.025], [-3.805, 0.656, 14.015], [-1.839, 4.211, 14.098], [-1.901, 6.593, 14.868], [0.02, 2.909, 14.935], [-5.625, 6.449, 14.932], [-3.799, 3.0, 14.823], [-3.697, 5.243, 15.761], [-1.924, 1.743, 15.798], [-0.056, 5.271, 15.718], [-5.621, 1.679, 15.707], [0.001, 0.479, 16.58], [-5.67, 4.079, 16.497], [-3.767, 0.431, 16.64], [-1.863, 3.964, 16.79]]}, "structure_relaxed_in_r2scan": {"lattice_angstrom": [[0.0, 7.121, 0.0], [-7.553, 0.0, 0.0], [0.654, -3.041, 29.371]], "species": ["Ga", "Ga", "Ga", "Ga", "Ni", "Ni", "Ni", "Ni", "V", "V", "V", "V", "Ni", "Ni", "Ni", "C", "C", "C", "C", "C", "C", "C", "C", "C", "C", "C", "C", "C", "C", "C", "C", "C", "C", "C", "C", "C", "C", "C", "C", "C", "C", "C", "C", "C", "C", "C", "C", "C", "C", "C", "C", "C", "C", "C", "C", "C", "C", "C", "C", "C", "C", "C", "C", "C", "C", "C", "C", "C", "C", "C", "C", "C", "C", "C", "C", "C", "C", "C", "C", "C", "C", "C", "C", "C", "C", "C", "C", "C", "C", "C", "C", "C", "C", "C", "C", "C", "C", "C", "C", "C", "C", "C", "C", "C", "C", "C", "C", "C", "C", "C", "C", "C", "C", "C", "C", "C", "C", "C", "C", "C", "C", "C", "C", "C", "C", "C", "C", "C", "C", "C", "C", "C", "C", "C", "C", "C", "C", "C", "C", "C", "C", "C", "C", "C", "C", "C", "C", "C", "C", "C", "C", "C", "C", "C", "C", "C", "C", "C", "C", "C", "C", "C", "C", "C", "C", "C", "C", "C", "C", "C", "C", "C", "Ni", "Ni", "Ni", "V", "V", "V", "V", "Ni", "Ni", "Ni", "Ni", "Ga", "Ga", "Ga", "Ga", "Ni", "Ni", "Ni", "Ni", "V", "V", "V", "V", "Ni", "Ni", "Ni", "Ni", "Ga", "Ga", "Ga", "Ga", "Ni", "Ni", "Ni", "Ni", "V", "V", "V", "V", "Ni", "Ni", "Ni", "Ni"], "cartesian_positions_angstrom": [[-2.505, 2.244, -11.986], [-0.564, 5.718, -12.009], [-4.47, 5.763, -12.05], [-6.333, 2.214, -11.897], [-4.467, 0.893, -11.258], [-0.603, 0.863, -11.278], [-2.532, 4.618, -11.165], [-6.258, 4.435, -11.096], [-6.308, 7.01, -10.05], [-2.529, 0.53, -9.96], [-3.843, 2.908, -9.787], [-1.201, 2.903, -9.779], [-0.786, 5.737, -9.652], [-4.274, 5.736, -9.671], [-6.294, 2.416, -9.52], [-6.302, 5.177, -9.433], [-6.297, 0.878, -8.204], [-0.047, 0.038, -8.188], [-4.996, 0.034, -8.187], [-1.236, 4.407, -8.222], [-3.807, 4.411, -8.224], [-6.298, 4.418, -8.155], [-2.522, 3.582, -8.193], [-1.274, 0.924, -8.164], [-3.768, 0.921, -8.164], [-5.062, 3.52, -8.139], [0.022, 3.517, -8.138], [-2.519, 0.074, -8.094], [-5.031, 6.222, -6.948], [-0.005, 6.227, -6.947], [-1.252, 5.33, -6.949], [-3.78, 5.333, -6.954], [-2.515, 6.209, -6.955], [-6.296, 5.349, -6.926], [-6.296, 1.77, -6.914], [-1.268, 1.809, -6.923], [-5.04, 2.659, -6.902], [-3.774, 1.806, -6.922], [-7.552, 2.657, -6.902], [-2.522, 2.688, -6.926], [-7.561, -0.002, -5.669], [-5.031, 7.117, -5.671], [-3.775, 0.887, -5.669], [-6.297, 4.459, -5.658], [-6.295, 0.874, -5.668], [-3.78, 4.448, -5.674], [-1.266, 0.886, -5.673], [-1.26, 4.446, -5.668], [-2.521, -0.01, -5.668], [-5.042, 3.558, -5.653], [-2.521, 3.567, -5.668], [0.002, 3.558, -5.654], [-0.002, 6.229, -4.407], [-2.515, 2.673, -4.407], [-1.26, 5.342, -4.41], [-5.031, 6.229, -4.407], [-3.777, 5.339, -4.411], [-5.034, 2.668, -4.4], [-2.52, 6.228, -4.408], [-7.555, 2.668, -4.4], [-3.772, 1.779, -4.407], [-1.261, 1.775, -4.41], [-6.293, 5.346, -4.402], [-6.295, 1.777, -4.406], [0.0, 0.0, -3.147], [-1.259, 4.451, -3.147], [0.0, 3.561, -3.147], [-1.259, 0.89, -3.147], [-5.036, 0.0, -3.147], [-6.294, 4.451, -3.147], [-5.036, 3.561, -3.147], [-6.294, 0.89, -3.147], [-2.518, 0.0, -3.147], [-3.777, 4.451, -3.147], [-2.518, 3.561, -3.147], [-3.777, 0.89, -3.147], [-6.294, 1.78, -1.888], [0.0, 6.231, -1.888], [-6.294, 5.341, -1.888], [0.0, 2.67, -1.888], [-3.777, 1.78, -1.888], [-5.036, 6.231, -1.888], [-3.777, 5.341, -1.888], [-5.036, 2.67, -1.888], [-1.259, 1.78, -1.888], [-2.518, 6.231, -1.888], [-1.259, 5.341, -1.888], [-2.518, 2.67, -1.888], [-5.036, 3.561, -0.629], [-6.294, 0.89, -0.629], [-5.036, 0.0, -0.629], [-6.294, 4.451, -0.629], [-2.518, 3.561, -0.629], [-3.777, 0.89, -0.629], [-2.518, 0.0, -0.629], [-3.777, 4.451, -0.629], [0.0, 3.561, -0.629], [-1.259, 0.89, -0.629], [0.0, 0.0, -0.629], [-1.259, 4.451, -0.629], [-3.777, 5.341, 0.629], [-5.036, 2.67, 0.629], [-3.777, 1.78, 0.629], [-5.036, 6.231, 0.629], [-1.259, 5.341, 0.629], [-2.518, 2.67, 0.629], [-1.259, 1.78, 0.629], [-2.518, 6.231, 0.629], [-6.294, 5.341, 0.629], [-7.553, 2.67, 0.629], [-6.294, 1.78, 0.629], [-7.553, 6.231, 0.629], [-2.518, 0.0, 1.888], [-3.777, 4.451, 1.888], [-2.518, 3.561, 1.888], [-3.777, 0.89, 1.888], [0.0, 0.0, 1.888], [-1.259, 4.451, 1.888], [0.0, 3.561, 1.888], [-1.259, 0.89, 1.888], [-5.036, 0.0, 1.888], [-6.294, 4.451, 1.888], [-5.036, 3.561, 1.888], [-6.294, 0.89, 1.888], [-1.259, 1.78, 3.147], [-2.518, 6.231, 3.147], [-1.259, 5.341, 3.147], [-2.518, 2.67, 3.147], [-6.294, 1.78, 3.147], [-7.553, 6.231, 3.147], [-6.294, 5.341, 3.147], [-7.553, 2.67, 3.147], [-3.777, 1.78, 3.147], [-5.036, 6.231, 3.147], [-3.777, 5.341, 3.147], [-5.036, 2.67, 3.147], [-6.301, 4.448, 4.398], [-3.778, 0.898, 4.406], [-1.251, 4.446, 4.396], [-3.777, 4.439, 4.401], [-5.04, 3.562, 4.405], [-1.258, 0.896, 4.413], [-5.036, 0.002, 4.408], [-2.52, 0.004, 4.407], [-6.295, 0.896, 4.413], [0.0, 0.011, 4.405], [-2.514, 3.562, 4.406], [-7.552, 3.554, 4.421], [-1.257, 5.352, 5.638], [-6.3, 5.353, 5.641], [-5.033, 6.198, 5.659], [-3.778, 5.321, 5.657], [-2.523, 6.2, 5.658], [-0.002, 6.247, 5.655], [-3.776, 1.802, 5.683], [-5.042, 2.676, 5.679], [-1.261, 1.786, 5.692], [-2.509, 2.676, 5.68], [-6.289, 1.784, 5.692], [0.002, 2.652, 5.719], [-3.78, 0.817, 6.83], [-1.23, 4.484, 6.882], [-6.326, 4.482, 6.882], [-5.023, 7.089, 6.887], [-2.535, 7.091, 6.887], [-3.778, 4.418, 6.914], [-5.054, 3.586, 6.94], [-2.501, 3.584, 6.944], [-0.001, 0.029, 6.927], [-1.31, 0.86, 6.93], [-6.245, 0.861, 6.93], [-0.002, 3.62, 6.952], [-0.005, 5.655, 8.228], [-5.359, 2.165, 8.334], [-2.182, 2.165, 8.346], [-5.106, 4.998, 8.528], [-2.46, 5.011, 8.519], [-3.776, 0.258, 8.696], [0.003, 1.005, 8.76], [-0.002, 3.33, 8.984], [-1.747, 6.966, 9.945], [-5.802, 6.967, 9.948], [-3.768, 3.297, 9.895], [0.012, 5.408, 10.518], [-5.822, 2.191, 10.614], [-1.76, 2.161, 10.659], [-3.783, 5.669, 10.704], [0.005, 0.78, 11.556], [-5.623, 4.405, 11.499], [-3.812, 0.939, 11.254], [-1.923, 4.433, 11.484], [-1.946, 6.735, 12.322], [-0.019, 3.148, 12.32], [-5.606, 6.708, 12.345], [-3.745, 3.106, 12.304], [-5.672, 1.889, 13.118], [-3.769, 5.397, 13.231], [-1.84, 1.864, 13.268], [-0.018, 5.475, 12.962], [0.046, 0.576, 14.047], [-5.714, 4.217, 13.988], [-3.786, 0.647, 14.002], [-1.839, 4.209, 14.037], [-1.896, 6.562, 14.887], [0.02, 2.912, 14.887], [-5.618, 6.468, 14.965], [-3.792, 2.991, 14.798], [-3.715, 5.235, 15.728], [-1.903, 1.696, 15.758], [-0.032, 5.246, 15.679], [-5.62, 1.658, 15.674], [0.032, 0.42, 16.565], [-5.664, 4.0, 16.5], [-3.775, 0.383, 16.66], [-1.848, 3.929, 16.694]]}}], "notes_on_the_results": {"notes": ["the search could add or remove atoms at the chemical potentials given, as if from a reservoir, and the interface energy includes what that gained; had the two crystals been their only source, with pure elements left over, the same cells would give 3.72 J/m², or less if those elements reacted in turn"]}, "run_times": ["structure search with the learned potential PET-MAD (215 atoms): 1,428 s on 16 vCPUs (AMD EPYC).", "r²SCAN relaxation in our DFT code (215 atoms): 416 s on 16 vCPUs (AMD EPYC).", "r²SCAN single point in our DFT code (215 atoms): 1,116 s on 16 vCPUs (AMD EPYC)."]}